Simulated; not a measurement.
{"formula": "Ca2Ir4ZnGa3", "space_group": "P-4m2", "property": "electric field gradients and quadrupole couplings", "method": {"name": "r²SCAN", "program": "dft", "known_error": "These runs use's own PAW data, which differ from the ground state's."}, "notes": ["The gradients are for atoms at rest. Vzz is the tensor's principal value of largest size. A coupling is the size of eQVzz/h, for the isotope's tabulated quadrupole moment Q (Stone, IAEA, INDC(NDS)-0833, 2021). A site's number counts its element's sites in the structure's order.", "Spin–orbit coupling is left out, which can move the gradients at and beside Ir. In our tests it moved some heavy elements' by next to nothing, and Bi's in Bi₂Se₃ by over half."], "caution": "Some of these results are doubtful; see the notes after them.", "structure": {"cell": {"a": 4.207, "c": 10.197}, "sites": [["Ca", "2g", 0, 0.5, 0.2432], ["Ir", "1a", 0, 0, 0], ["Ir", "1b", 0.5, 0.5, 0], ["Ir", "2g", 0, 0.5, 0.6315], ["Zn", "1c", 0.5, 0.5, 0.5], ["Ga", "1d", 0, 0, 0.5], ["Ga", "2g", 0, 0.5, 0.8714]], "relaxed_in": "r²SCAN", "starting_structure": "a calculated one from the Alexandria database"}, "values": {"sites": {"Ca": {"Vzz_1e21_V_per_m2": 0.2, "asymmetry": 0.24, "isotope": "43Ca", "quadrupole_coupling_size_MHz": 0.197, "highest_NQR_line_MHz": 0.042}, "Ir1": {"Vzz_1e21_V_per_m2": 23.9, "asymmetry": 0.0, "Vzz_axis": "along c", "isotope": "191Ir", "quadrupole_coupling_size_MHz": 472, "highest_NQR_line_MHz": 236}, "Ir2": {"Vzz_1e21_V_per_m2": 23.7, "asymmetry": 0.0, "Vzz_axis": "along c", "isotope": "191Ir", "quadrupole_coupling_size_MHz": 467, "highest_NQR_line_MHz": 233}, "Ir3": {"Vzz_1e21_V_per_m2": -8.99, "asymmetry": 0.43, "Vzz_axis": "along c (towards a neighbouring Ga)", "isotope": "191Ir", "quadrupole_coupling_size_MHz": 177, "highest_NQR_line_MHz": 91.4}, "Zn": {"Vzz_1e21_V_per_m2": -0.13, "asymmetry": 0.0, "isotope": "67Zn", "quadrupole_coupling_size_MHz": 0.38, "highest_NQR_line_MHz": 0.114}, "Ga1": {"Vzz_1e21_V_per_m2": -0.78, "asymmetry": 0.0, "isotope": "69Ga", "quadrupole_coupling_size_MHz": 3.23, "highest_NQR_line_MHz": 1.62}, "Ga2": {"Vzz_1e21_V_per_m2": -3.62, "asymmetry": 0.0, "isotope": "69Ga", "quadrupole_coupling_size_MHz": 15.0, "highest_NQR_line_MHz": 7.49}}}, "ground_state": {"method": "r²SCAN", "program": "dft", "energy_above_hull_meV_per_atom": 24, "magnetic_order": "none"}, "notes_on_the_results": {"notes": ["By Löwdin's projections in the DFT code, Ir1's d orbitals hold 8.17 electrons, and dxy + dx²−y² − (dxz + dyz)/2 − dz² is −0.17, with z along the axis of Vzz; Ir2's d orbitals hold 8.17 electrons, and dxy + dx²−y² − (dxz + dyz)/2 − dz² is −0.18, with z along the axis of Vzz; Ir3's d orbitals hold 8.38 electrons, and dxy + dx²−y² − (dxz + dyz)/2 − dz² is +0.06, with z along the axis of Vzz. These counts move charge from anions to cations, so they compare only between sites with like neighbours, and to about 0.03 electron. A positive imbalance makes Vzz more positive, but uneven p orbitals, which aren't counted, often outweigh it.", "The gradient at Ir1, Ir2 and Ir3 is less sure than the known error says.", "At Ca, Zn, Ga1 and Ga2, a coarser mesh of k-points may change the gradient by up to a quarter, or by 0.04 × 10²¹ V/m² where it is small."]}, "run_times": {"this_property": ["r²SCAN single point with electric field gradients (10 atoms, 2,250 k-points): 4.3 min on 4 vCPUs (Intel Xeon).", "r²SCAN single point with electric field gradients on a coarser k-mesh as a check (10 atoms, 1,024 k-points): 68 s on 4 vCPUs (Intel Xeon).", "r²SCAN single point (10 atoms, 486 k-points): 40 s on 4 vCPUs (AMD EPYC).", "Together these used 24 vCPU-minutes."]}}